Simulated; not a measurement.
{"formula": "K2IrCl4F2", "space_group": "C2/m", "property": "magnetic ground state among collinear orders", "method": {"name": "r²SCAN", "program": "The DFT code, and the DFT code for spin–orbit coupling, in r²SCAN's locally collinear form", "known_error": "On insulators without a U in our tests, it told rightly whether a magnet has a net moment or is an antiferromagnet in 124 of 135, missed measured ordered moments by 0.4 μB on average, and gave an order to 9 of 22 that really have none. Its competing phases and elements may have used any of our builds. Put on one zero, their energies agreed within 0.13 meV per atom in nine of ten, but about one magnetic run in fifty ended in another state."}, "notes": ["The moments are spins alone, and a site's is that within a sphere whose radius is about 0.4 of its atom's shortest bond. That holds only a third to three quarters of a 4d or 5d ion's spin.", "The values with spin–orbit coupling rest on a further run, with no atom moved and the spins started along c. All the others leave it out.", "The magnetic orders were compared without spin–orbit coupling, which is strong on Ir, and can change which is lowest."], "caution": "Some of these results are doubtful; see the notes after them.", "values": {"magnetic_order": "ferromagnetic", "kind_of_order_is_decided_in_this_method": false, "net_moment_μB_per_formula_unit": 1.0, "magnetisation_T": 0.056, "site_moments_μB": {"Ir": 0.48, "F": 0.07}, "with_spin_orbit": {"sizes_of_spin_moments_μB": {"Ir": 0.02}, "net_spin_moment_μB_per_formula_unit": 0.06}, "without_it_on_the_same_k_points": {"sizes_of_spin_moments_μB": {"Ir": 0.49}, "net_spin_moment_μB_per_formula_unit": 1.0}, "list_of_orders": [{"order": "spins opposed in half of the Ir–Ir pairs at 6.58 Å and half at 6.88 Å", "energy_meV_per_magnetic_atom": -0.1}, {"order": "parallel spins", "energy_meV_per_magnetic_atom": 0}, {"order": "spins opposed in half of the Ir–Ir pairs at 6.58 Å and all at 6.88 Å", "energy_meV_per_magnetic_atom": 0.1}, {"order": "spins opposed in all of the Ir–Ir pairs at 6.58 Å and none at 6.88 Å", "energy_meV_per_magnetic_atom": 0.6}]}, "structure": {"cell": {"a": 11.23, "b": 6.881, "c": 6.87, "beta": 127.73}, "sites": [["K", "4i", 0.2508, 0, 0.7044], ["Ir", "2a", 0, 0, 0], ["Cl", "8j", 0.033, 0.2392, 0.797], ["F", "4i", 0.2133, 0, 0.2742]], "relaxed_in": "r²SCAN", "starting_structure": "a calculated one from the Alexandria database"}, "ground_state": {"method": "r²SCAN", "program": "The DFT code, and the DFT code for spin–orbit coupling, in r²SCAN's locally collinear form", "energy_above_hull_meV_per_atom": 12}, "notes_on_the_results": {"notes": ["By their coarse meshes of k-points, the list's energies can be several meV off.", "The lowest orders that were compared lie within 1 meV per magnetic atom of each other, so in this method the crystal would order only below about 10 K, if at all, unless other pairs of spins couple more strongly.", "The magnetic order is undecided, since the lowest states are too close to rank with confidence. One of them has opposed spins and no net moment, and the values are for another.", "No state is clearly lower than this one, of those found from seven collinear starts. The list's distances and energies, per Ir, are from rougher runs with fewer k-points, on the structure relaxed from parallel spins. With the full k-points, and relaxed only where that promised a gain, the best other state lies 0.1 meV per Ir lower. That is so slight that parallel spins are shown by convention. The gap depends on the order: in r²SCAN and on the same k-points, another state, with opposed spins and no net moment, has a gap that is 0.14 eV wider. The list leaves out the state without moments, which lies at +223.", "Without a U, the gap in r²SCAN of a compound with moments on an open d shell can be several times too narrow.", "The two runs' gaps are 0.55 eV with the coupling and 0.24 eV without it, and the gap that is given adds that change to the ground state's own.", "With spin–orbit coupling, Ir's spin density can point many ways within each atom, and r²SCAN has no unique form for that. The run with it takes the locally collinear form, which follows the spin's direction at each point. The gap and Ir's spin can depend strongly on that choice, and on the code. The projected form, which is the DFT code's default and takes only the spin along one axis, tends to give narrower gaps, and the multicollinear form wider ones. None is known to be the most accurate.", "The integral of the spin density's size, whatever its direction, is 1.08 μB per formula unit with the coupling and 1.11 without it."]}}